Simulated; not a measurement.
{"formula": "PtZn3", "space_group": "Pmmn", "property": "electric field gradients and quadrupole couplings", "method": {"name": "r²SCAN", "program": "dft", "known_error": "These runs use's own PAW data, which differ from the ground state's."}, "notes": ["The gradients are for atoms at rest. Vzz is the tensor's principal value of largest size. A coupling is the size of eQVzz/h, for the isotope's tabulated quadrupole moment Q (Stone, IAEA, INDC(NDS)-0833, 2021). A site's number counts its element's sites in the structure's order.", "Spin–orbit coupling is left out, which can move the gradients at and beside Pt. In our tests it moved some heavy elements' by next to nothing, and Bi's in Bi₂Se₃ by over half.", "We haven't compared a gradient at Pt with measurement, so the known error doesn't cover it."], "caution": "Some of these results are doubtful; see the notes after them.", "values": {"sites": {"Pt": {"Vzz_1e21_V_per_m2": 5.32, "asymmetry": 0.77, "Vzz_axis": "along b (towards a neighbouring Zn)"}, "Zn1": {"Vzz_1e21_V_per_m2": 3.77, "asymmetry": 0.14, "isotope": "67Zn", "quadrupole_coupling_size_MHz": 11.1, "highest_NQR_line_MHz": 3.32}, "Zn2": {"Vzz_1e21_V_per_m2": 2.23, "asymmetry": 0.98, "isotope": "67Zn", "quadrupole_coupling_size_MHz": 6.57, "highest_NQR_line_MHz": 1.74}}}, "structure": {"origin_choice": 2, "cell": {"a": 4.372, "b": 5.333, "c": 4.813}, "sites": [["Pt", "2a", 0.25, 0.25, 0.1759], ["Zn", "2b", 0.25, 0.75, 0.139], ["Zn", "4e", 0.25, 0.0057, 0.6636]], "relaxed_in": "r²SCAN", "starting_structure": "a calculated one from the Alexandria database"}, "ground_state": {"method": "r²SCAN", "program": "dft", "energy_above_hull_meV_per_atom": 16, "magnetic_order": "none"}, "notes_on_the_results": {"notes": ["At Pt, a coarser mesh of k-points changes the gradient by 7%.", "By Löwdin's projections in the DFT code, Pt's d orbitals hold 9.38 electrons, and dxy + dx²−y² − (dxz + dyz)/2 − dz² is +0.01, with z along the axis of Vzz. These counts move charge from anions to cations, so they compare only between sites with like neighbours, and to about 0.03 electron. A positive imbalance makes Vzz more positive, but uneven p orbitals, which aren't counted, often outweigh it.", "The gradient at Pt is what is left of large parts that cancel.", "At Zn1 and Zn2, a coarser mesh of k-points may change the gradient by up to a quarter, or by 0.04 × 10²¹ V/m² where it is small.", "Where the asymmetry is near 1, Vzz's sign and axis say little.", "The remaining notes are on the crystal's structure and ground state.", "The crystal lies 16 meV per atom above another structure of this formula, one from the Materials Project in space group I4/mmm."]}, "run_times": {"this_property": ["r²SCAN single point with electric field gradients (8 atoms, 3,432 k-points): 32 s on 4 vCPUs (Intel Xeon).", "r²SCAN single point with electric field gradients on a coarser k-mesh as a check (8 atoms, 1,620 k-points): 77 s on 4 vCPUs (Intel Xeon).", "r²SCAN single point (8 atoms, 784 k-points): 31 s on 4 vCPUs (AMD EPYC).", "Together these used 9.3 vCPU-minutes."]}}